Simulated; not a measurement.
{"material": "amorphous W₇₃Ni₂₇", "nominal_atomic_percent": {"Ni": 27.0, "W": 73.0}, "how_its_cells_were_made": "The learned potential PET-MAD-S 1.6 cooled 6 melts of about 100 atoms (starting temperature 2600 to 2800 K) at 20 to 22 K/ps, with its pressure corrected to DFT's, to 45% of their starting temperature, and then to 300 K in a few ps. VASP, in r²SCAN at one k-point, without spin, then relaxed each glass's atoms and volume at 0 K. So fast a quench leaves more disorder than a real glass has, and the composition may really crystallise or unmix.", "cell": "Number 2 of 5. One cell's values scatter about the glass's.", "atoms_in_the_cell": {"Ni": 27, "W": 73}, "structure": {"method": "A learned potential's quench, relaxed in r²SCAN by VASP.", "cubic_cell_side_angstrom": 11.383, "positions_angstrom": {"Ni": [[1.02, 10.75, 10.01], [6.82, 3.01, 9.8], [8.53, 0.85, 7.0], [10.27, 0.02, 8.67], [4.01, 2.25, 3.65], [9.34, 7.67, 3.37], [1.27, 3.5, 11.34], [0.33, 4.24, 6.11], [4.52, 3.81, 5.88], [9.51, 10.11, 3.93], [6.11, 1.72, 2.55], [7.72, 5.82, 3.53], [3.36, 4.02, 1.78], [2.93, 5.3, 10.7], [9.69, 6.94, 0.16], [9.8, 4.58, 7.72], [5.32, 11.02, 1.64], [1.95, 10.7, 5.11], [7.89, 7.88, 1.24], [5.47, 5.01, 10.21], [1.66, 2.36, 2.58], [11.27, 6.48, 7.07], [5.46, 8.9, 4.94], [10.45, 6.5, 9.35], [7.71, 3.01, 7.57], [3.78, 7.51, 7.3], [0.69, 5.97, 11.06]], "W": [[3.85, 10.09, 6.77], [0.28, 7.33, 1.85], [9.31, 1.57, 4.67], [9.47, 2.6, 9.53], [2.61, 7.71, 0.3], [8.34, 9.72, 7.72], [1.36, 8.59, 6.53], [2.29, 2.89, 7.32], [4.59, 6.1, 0.98], [0.68, 1.82, 9.41], [5.6, 8.56, 0.55], [3.48, 10.32, 11.38], [8.31, 0.48, 2.56], [2.3, 5.77, 6.26], [7.14, 7.61, 9.97], [7.07, 9.49, 2.97], [7.61, 10.51, 5.36], [11.2, 0.4, 2.99], [11.02, 8.95, 8.27], [3.4, 2.99, 10.17], [3.44, 0.62, 9.0], [7.34, 5.48, 0.93], [10.53, 2.45, 1.48], [0.53, 6.46, 4.39], [6.47, 1.93, 5.18], [1.21, 9.95, 1.3], [5.03, 6.23, 5.39], [4.46, 7.26, 9.68], [3.69, 4.95, 8.31], [11.0, 3.5, 3.87], [5.42, 4.41, 3.34], [9.63, 5.48, 5.27], [5.63, 10.0, 9.47], [10.06, 8.32, 5.71], [2.7, 9.25, 8.99], [10.66, 10.95, 6.04], [1.41, 1.01, 0.45], [0.74, 4.44, 8.85], [2.74, 0.02, 2.93], [7.51, 7.51, 5.38], [6.08, 8.47, 7.36], [10.14, 4.5, 11.22], [5.19, 11.19, 4.21], [3.8, 1.67, 1.08], [3.12, 8.24, 4.82], [7.49, 10.55, 0.4], [8.69, 6.94, 7.67], [5.75, 3.47, 0.79], [7.29, 4.47, 5.66], [5.63, 0.96, 10.71], [1.73, 6.89, 8.92], [1.0, 4.79, 1.93], [5.2, 2.72, 8.02], [10.72, 2.18, 7.13], [5.84, 7.18, 3.01], [8.03, 3.38, 3.07], [9.8, 5.36, 2.37], [2.44, 4.03, 4.36], [1.38, 0.01, 7.5], [10.2, 0.24, 11.37], [0.21, 8.42, 10.78], [8.09, 5.09, 9.66], [6.19, 5.69, 7.74], [2.92, 6.36, 3.08], [7.89, 0.51, 9.45], [1.1, 1.72, 5.12], [9.12, 9.31, 10.15], [3.95, 9.01, 2.51], [9.85, 9.47, 1.56], [8.03, 2.11, 0.46], [0.44, 9.17, 3.8], [5.95, 0.25, 7.41], [3.73, 1.24, 5.96]]}}, "density": {"method": "The volume that VASP's r²SCAN gave after the learned potential's quench.", "known_error": "Against 31 measured amorphous metals it was 3% high on average, and its root-mean-square error in a change was 9%.", "g_per_cm3": 16.9}, "resistivity": {"method": "Calculated by the Kubo–Greenwood formula, in r²SCAN without spin, by our plane-wave PAW DFT code, at 500 eV on a shifted 3×3×3 mesh. The formula's delta function is broadened to a half-width of 0.1 eV at 1/e of its height. The conductivity is averaged over the axes. The structure is VASP's relaxed one, with no thermal motion, so the temperature enters only by the Fermi function. Spin–orbit coupling, localisation beyond the cell, and a real sample's impurities, voids and surfaces are left out.", "known_error": "It narrowly missed our bar on 93 measured amorphous metals with under 40% of Mn, Fe and Co. It was about 10% low on average, and the root-mean-square error of the logarithm was 26% (32% among films), against 53% for one constant. By a split made afterwards, the 71 that are based on transition metals give 21% against 28%, with 83% of clearly different pairs in the right order, where our bar is 85%. All ten that measure over 300 µΩ cm came out at 0.4 to 0.7 of that. Only one of the 93 held nitrogen, and none was a boride or phosphide of an early transition metal.", "at_300_k_microohm_cm": 128.0, "at_other_broadenings_microohm_cm": {"0.05 eV": 128.0, "0.2 eV": 130.0, "0.4 eV": 128.0}, "notes_on_the_results": {"cautions": ["Among the checked alloys that were calculated at 100 to 200 µΩ cm, one constant did as well as this method (22%), so a small difference from another such alloy may not be real."]}}, "density_of_states": {"method": "Our sums over the same levels, in r²SCAN without spin, by our plane-wave PAW DFT code, each broadened by exp(−x²/s²) with s = 0.15 eV, and counting both spins.", "known_error": "It wasn't checked against measurements. A measured Sommerfeld coefficient is larger than the bare one, by the electrons' coupling to vibrations and spins.", "at_the_fermi_level_per_ev_and_atom": 0.77}, "run_times": ["r²SCAN ground state and Kubo–Greenwood sums in our DFT code (100 atoms): 321 s on 16 vCPUs (AMD EPYC)."]}